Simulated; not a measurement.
{"formula": "Ti5Co4Ga", "space_group": "P4/mmm", "property": "magnetic moments under pressure", "method": {"name": "r²SCAN, from cells of slightly less and more volume with the shape and atoms relaxed, at 0 K", "program": "dft", "known_error": "In our tests of r²SCAN on three strongly magnetic metals, the net moment's fall with pressure was within 12% of the measured one in two of them, but three times too small in YFe₂, and in 29 crystals whose d ln m/d ln V was 1 or more, another meta-GGA found no magnetic order in half, and typically differed by a factor of two in the rest."}, "notes": ["The remaining notes are on the crystal's structure and ground state.", "r²SCAN puts the magnetic metals Cr, Fe and Co too low in energy beside many of their compounds, so one that has been made can seem unstable, most of all where that element is among its competing phases.", "r²SCAN can give a metal moments that are too large, or that the real one lacks, and can choose the wrong order."], "values": {"log_moment_slope_with_log_volume": 1.54, "hydrostatic_bulk_modulus_GPa": 153}, "structure": {"cell": {"a": 3, "c": 15.337}, "sites": [["Ti", "1a", 0, 0, 0], ["Ti", "2g", 0, 0, 0.1943], ["Ti", "2g", 0, 0, 0.3883], ["Co", "2h", 0.5, 0.5, 0.0963], ["Co", "2h", 0.5, 0.5, 0.2903], ["Ga", "1d", 0.5, 0.5, 0.5]], "relaxed_in": "r²SCAN", "starting_structure": "a calculated one from the Alexandria database"}, "ground_state": {"method": "r²SCAN", "program": "dft", "energy_above_hull_meV_per_atom": 23, "magnetic_order": "ferromagnetic"}, "notes_on_the_results": {"notes": ["With 2% less and more volume (steps of 0.02 in ln V), and the shape and atoms relaxed, in the same magnetic order, the pressure changes by +3.19 and −2.92 GPa, which is a bulk modulus of 153 GPa. Each 1% of volume changes a by 0.33% and c by 0.34%.", "The integral of the spin density's size, which is 0.83 μB per atom, changes by −3.07% when squeezed and by +3.08% when stretched, so d ln m/d ln V is 1.54. The net moment changes by −0.028 and +0.030 μB per formula unit."]}, "run_times": {"this_property": ["r²SCAN relaxation in a fixed cell, 5 runs (10 atoms, 676 k-points, spin-polarised): from 16 s (1 step) to 36 s (4 steps) on 16 vCPUs (AMD EPYC), summing to 1.9 min."]}}